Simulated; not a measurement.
{"formula": "CaHfWO6", "space_group": "P-31c", "property": "spin–orbit splittings at the band edges", "method": {"name": "r²SCAN with spin–orbit coupling", "program": "dft", "known_error": "In our tests on 11 semiconductors with no atom heavier than tellurium, r²SCAN's split-off energies were typically 5% under the measured ones (in Carrier and Wei, arXiv:cond-mat/0403409), while its gaps are usually too narrow, and its spin splittings have had only one test against measurement (Sakano et al., arXiv:1205.3005)."}, "notes": ["The bands, and so the gap, were made self-consistent with spin–orbit coupling, with no atom moved.", "The crystal has an inversion, which with time reversal keeps every level twofold, so no band's spins are split.", "The remaining notes are on the crystal's structure and ground state.", "In a wide-gap oxide of Ti, V, Nb, Ta, Mo or W, the gap in r²SCAN is typically 0 to 15% below the measured edge of absorption, by our tests."], "values": {"r²SCAN_gap_without_the_coupling_eV": 3.89, "r²SCAN_gap_with_the_coupling_eV": 3.8, "valence_top_at": "M", "conduction_bottom_at": "Γ", "valence_spin_splitting_meV": 0, "valence_spin_splitting_coefficient_α_eV_Å": 0, "conduction_spin_splitting_meV": 0, "conduction_spin_splitting_coefficient_α_eV_Å": 0}, "structure": {"cell": {"a": 5.313, "c": 9.839}, "sites": [["Ca", "2b", 0, 0, 0], ["Hf", "2c", "1/3", "2/3", 0.25], ["W", "2d", "2/3", "1/3", 0.25], ["O", "12i", 0.0215, 0.3786, 0.6412]], "relaxed_in": "r²SCAN", "starting_structure": "a calculated one from the Alexandria database"}, "ground_state": {"method": "r²SCAN", "program": "dft", "energy_above_hull_meV_per_atom": 106, "magnetic_order": "none"}, "notes_on_the_results": {"notes": ["Without the coupling, neither edge is a threefold level that lies clear of the other bands, so no split-off energy is given."]}, "run_times": {"this_property": ["r²SCAN+SOC single point with band energies (18 atoms, 48 k-points, with a search for the band edges over many further k-points): 17 s on 16 vCPUs (AMD EPYC)."]}}